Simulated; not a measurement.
{"fragment": "Al(N(CH3)2)Cl2", "formula": "AlC2H6NCl2", "face": "CoAl(110)", "about": "Part of a network of reactions for the thermal atomic layer deposition of CoAl on itself. The slab was cut from the crystal at rev-vdW-DF2's lattice (a = 2.839 Å), and is 6.2 Å thick, with its lowest 50% of atoms held and Al and Co outermost. It's the face that NiAl and RhAl have lowest in rev-vdW-DF2, and its surface energy is 5% above that of CoAl's own lowest, (210), at the middle of the film's range of chemical potentials. In rev-vdW-DF2's tests of this slab with Cl, CO and an adatom, a finer k-mesh than the energies' moved an energy of adsorption by up to 0.02 eV (0.8%), a wider cell (where the site was the same) by 0.006 eV (0.3%), and more held layers by 0.04 eV (1.9%), where the percentages are of those energies' mean size. The clean slab has no moment in rev-vdW-DF2, but r²SCAN+rVV10 has a magnetic state that is 41 meV an atom lower, which isn't used.", "method": "Plane-wave PAW DFT. rev-vdW-DF2 made the structures and vibrations, from starts that learned potentials proposed, and r²SCAN+rVV10, optB88-vdW and RPBE are single points on those structures. optB88-vdW is close kin to rev-vdW-DF2, so their agreement shows little, and RPBE has no dispersion, so it binds large fragments too weakly. A star marks what is adsorbed. Each fragment is alone in its cell on a clean face, where a film that grows is crowded and rough. Energies are electronic, with no zero-point energy unless they say so. The slab is Al32Co32, with its lowest 32 atoms held, in a cell of 0.91 nm² by 22.5 Å, with a dipole correction. Its k-mesh is 2×2 shifted for structures and 3×3 shifted for energies, which are extrapolated from a Gaussian smearing of 0.2 eV. Each energy had a search for lower electronic states. rev-vdW-DF2's also tested for a magnet, and the other methods have spin only where it found one. Free molecules and solids were relaxed in rev-vdW-DF2 too, in cells and meshes of their own, and each method has one cutoff for them and the slab. Atoms count as bonded within 1.22 times the sum of their covalent radii plus 0.1 Å, and hollows of different stacking aren't told apart. Wavenumbers are with the slab held still, so by the reduced mass the stretch of a bond to one of its atoms is too low, by up to about half where that atom is much the lighter.", "search": "The learned potential PET-MAD relaxed 112 starts, which were made by docking it at random sites. It then tried 96 changes to the lowest. Another learned potential relaxed 144 more starts. DFT relaxed 5 of the proposed structures.", "known_errors": ["Against 9 binding energies of H, O and small molecules on Ru, Rh and Ir, derived from measurements, the mean absolute error was 0.33 eV (29% of the mean size) in rev-vdW-DF2, 0.49 (43%) in r²SCAN+rVV10, 0.33 (29%) in optB88-vdW and 0.29 (25%) in RPBE. In rev-vdW-DF2, all of them were too strong. RPBE's error is mostly that of NH₃ and two alkanes, which it binds too weakly or not at all. In rev-vdW-DF2, 7 differences between them of over 0.2 eV (0.61 on average) were 25% off, and 100% had the right sign. So rev-vdW-DF2 missed our pass mark (0.2 eV and 25%, with differences under 50% off and 85% right in sign). Trends between faces are barely tested. No measured case had a halogen, a precursor or a large ligand, or was on Mo or a compound.", "In all 26 whole reactions that were checked against tabulated enthalpies (of metal halides, carbonyls and RuO₄), all four methods put the way from the gaseous precursor to the film too far uphill, by a mean 1.6 to 1.9 eV a molecule (47% to 57% of the mean size). Their spread doesn't show this error, and how it's shared among the steps is unknown.", "A random 75 early fragments were searched again, about three times as hard and from another seed. In rev-vdW-DF2 that found a state over 0.1 eV lower (3% of a mean formation energy) in 6 of them, by at most 0.8 eV. The larger ones among them had had about 50 to 65 starts on PET-MAD, where later ones have 112."], "first_starts_that_became_something_else_on_PET-MAD": {"Al(N(CH3)2)Cl* + Cl*": 48, "Al(N(CH3)2)* + 2 Cl*": 3}, "adsorption_energy_eV": {"reaction": "Al(N(CH3)2)Cl2(g) → Al(N(CH3)2)Cl2*", "rev-vdW-DF2": -2.32, "r²SCAN+rVV10": -2.53, "optB88-vdW": -2.35, "RPBE": -0.94, "range": "1.59 eV, 78% of their mean size (0.21 eV without RPBE)", "signs": "agree"}, "formation_energy_eV": {"reaction": "Al(solid) + 2 CH4(g) + NH3(g) + 2 HCl(g) → Al(N(CH3)2)Cl2* + 3.5 H2(g)", "rev-vdW-DF2": -2.86, "r²SCAN+rVV10": -2.9, "optB88-vdW": -3.19, "RPBE": -0.92, "range": "2.27 eV, 92% of their mean size (0.33 eV without RPBE)", "signs": "agree"}, "desorption": {"about": "Whole, by detailed balance with an ideal gas, assuming that every collision sticks with no barrier, on 15 sites a nm². It may react sooner. The adsorbate's atoms vibrate harmonically on a rigid slab, with imaginary modes and those under 50 cm⁻¹ raised to that, which understates the entropy of what is loosely bound.", "°C": [200, 300, 400], "rev-vdW-DF2_zero_point_change_on_adsorbing_eV": 0.02, "free_energy_of_adsorption_at_10_Pa_eV": {"rev-vdW-DF2": [-0.9, -0.62, -0.34], "r²SCAN+rVV10": [-1.11, -0.82, -0.54], "optB88-vdW": [-0.93, -0.64, -0.36], "RPBE": [0.48, 0.77, 1.05]}, "log10_rate_constant_per_s": {"rev-vdW-DF2": [-5.8, -1.7, 1.2], "r²SCAN+rVV10": [-8.0, -3.5, -0.3], "optB88-vdW": [-6.0, -1.9, 1.1], "RPBE": [9.0, 10.5, 11.6], "range": [17.0, 14.0, 11.9], "range_without_RPBE": [2.2, 1.8, 1.5]}}, "in_rev-vdW-DF2": {"bonded": "Al to 2 Al and 2 Co; N to 1 Al; Cl to 1 Co", "bonds_to_the_slab_Å": {"Al1–Co(s)": [2.37, 2.94], "Al1–Al(s)": [2.74, 3.06], "N6–Al(s)": [2.06], "Cl11–Co(s)": [2.39]}, "own_bonds_Å": {"Al1–N6": 1.95, "C2–N6": 1.48, "N6–C7": 1.48, "Al1–Cl11": 2.33, "Al1–Cl12": 2.14}, "bader_charge_e": -0.24, "bader_charges_e": {"Al1": 2.16, "C2": 0.3, "N6": -1.49, "C7": 0.29, "Cl11": -0.73, "Cl12": -0.82}, "work_function_eV": {"clean": 5.0, "with_it": 5.09}, "d_band_centre_of_the_bonded_atoms_when_clean_eV": -0.72, "largest_move_of_a_slab_atom_Å": 0.32, "wavenumbers_cm-1": "36 60 70 87 120 147 166 176 185 204 244 258 288 311 355 432 486 527 886 1015 1072 1085 1129 1199 1384 1408 1412 1430 1432 1447 2896 2908 2960 2964 2970 3017", "poses_and_their_eV_above_it_on_the_structures_mesh": [["Al to 2 Al and 2 Co; N to 1 Al; Cl to 1 Co", 0.0], ["Al to 2 Al and 1 Co; N to 1 Al; Cl to 1 Co", 0.0]], "structure_Å": "Al1 0.00 0.00 2.05; C2 -2.82 0.06 3.09; H3 -3.76 0.62 3.04; H4 -2.53 -0.05 4.15; H5 -2.98 -0.94 2.68; N6 -1.76 0.78 2.35; C7 -1.64 2.13 2.95; H8 -0.78 2.68 2.53; H9 -1.47 2.04 4.04; H10 -2.55 2.72 2.77; Cl11 -0.71 -2.22 2.20; Cl12 1.29 0.27 3.74; Al(s) 1.41 -1.67 -0.08; Al(s) -1.98 0.72 0.30; Co(s) -1.12 -1.68 -0.09; Co(s) 0.54 0.62 -0.17"}, "doubts": ["Some of these results are doubtful; see the notes after them."], "notes_on_the_results": {"doubts": ["In DFT 1 of its 5 starts didn't stay whole, and the lowest of those became Al(N(CH3)2)Cl* + Cl*, so this minimum may be a high and short-lived one, whose energy is no guide to how strongly the face binds it."]}, "run_times": ["a search for a fragment's poses with the learned potential PET-MAD (76 atoms): 536 s on 16 vCPUs (Intel Xeon).", "relaxations with a learned potential, and not DFT (76 atoms): 19 s on one shared H100.", "rev-vdW-DF2 relaxation of a slab, 6 runs (64 to 76 atoms): 17 to 250 s each on 16 vCPUs (AMD EPYC, Intel Xeon).", "rev-vdW-DF2 single point on a slab, with a search for lower electronic states, 4 runs (64 to 76 atoms): 11 to 347 s each on 16 vCPUs (AMD EPYC).", "r²SCAN+rVV10 single point on a slab, with a search for lower electronic states, 2 runs (64 to 76 atoms): 62 to 92 s each on 16 vCPUs (AMD EPYC).", "optB88-vdW single point on a slab, with a search for lower electronic states, 2 runs (64 to 76 atoms): 23 to 78 s each on 16 vCPUs (AMD EPYC, Intel Xeon).", "RPBE single point on a slab, with a search for lower electronic states, 2 runs (64 to 76 atoms): 15 to 92 s each on 16 vCPUs (AMD EPYC, Intel Xeon).", "rev-vdW-DF2 force constants of an adsorbate by finite differences in the DFT code, 2 runs (76 atoms): 425 to 540 s each on 16 vCPUs (Intel Xeon)."]}